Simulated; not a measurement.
{"formula": "Li2CdUS4", "space_group": "P2/m", "property": "effective masses", "method": {"name": "r²SCAN without spin–orbit coupling or phonons, as the bare bands' conductivity masses, averaged over each edge's carriers at 300 K", "program": "The DFT code and BoltzTraP2 26.3.1"}, "notes": ["A carrier's mass is the harmonic mean over directions.", "The distance to the next band is the least at one k-point, among the states within 0.1 eV of the edge.", "A density-of-states mass is that of one band with both spins which would hold as many carriers.", "The moments are held in their order, which a real crystal may have lost at 300 K. Another order, even of nearly the same energy, can halve or double a heavy mass.", "Values are capped at 50 mₑ. A heavier mass is only rough, and the interpolation's noise can make it far too light.", "In reality an actinide's 5f bands are much changed by spin–orbit coupling and by correlation, which are left out, so the figures for any edge that is made of them are only a rough guide.", "Coordinates of k are in the reciprocal axes of the conventional cell.", "The remaining notes are on the crystal's structure and ground state.", "A partly filled 5f shell has several states in r²SCAN, and a calculation can end in one that is up to 0.1 eV per atom above the lowest, with another gap and another ranking of the magnetic orders.", "The ground state's moments on uranium are the spins alone, without the orbital moments that spin–orbit coupling brings. The real moments on uranium, and their order, may be quite different, or they may vanish.", "r²SCAN puts the filled 5f levels of uranium too high and the empty ones too low, so the real gap may be much wider than r²SCAN's.", "r²SCAN can choose the wrong magnetic order, or give one to a crystal that really has none."], "caution": "Some of these results are doubtful; see the notes after them.", "structure": {"cell": {"a": 6.556, "b": 3.935, "c": 6.587, "beta": 109.37}, "sites": [["Li", "1a", 0, 0, 0], ["Li", "1e", 0.5, 0.5, 0], ["Cd", "1f", 0, 0.5, 0.5], ["U", "1g", 0.5, 0, 0.5], ["S", "2m", 0.249, 0, 0.7461], ["S", "2n", 0.2562, 0.5, 0.2427]], "relaxed_in": "r²SCAN", "starting_structure": "a calculated one from the Alexandria database"}, "values": {"electron_mass_mₑ": 4.2, "electron_masses_by_direction_mₑ": {"along b": 2.9, "at 2° from c": 3.1, "at 2° from the normal to the bc plane": 22}, "electron_density_of_states_mass_mₑ": 2.9, "effective_density_of_conduction_states_at_300_K_per_cm3": 1.3e+20, "conduction_bottom_at": "zone-boundary point k = (0.5, 0.5, 0)", "distance_to_the_next_conduction_band_of_its_spin_eV": 0.14, "distance_to_the_conduction_bottom_of_the_other_spin_eV": 0.81, "hole_mass_mₑ": 1.8, "hole_masses_by_direction_mₑ": {"along b": 0.65, "at 5° from [101]": 14, "at 5° from [10−1]": "over 50"}, "hole_density_of_states_mass_mₑ": 3.2, "effective_density_of_valence_states_at_300_K_per_cm3": 1.4e+20, "valence_top_at": "zone-boundary point k = (0.5, 0, 0)", "distance_to_the_next_valence_band_of_its_spin_eV": 0.47, "distance_to_the_valence_top_of_the_other_spin_eV": 1.34}, "ground_state": {"method": "r²SCAN", "program": "dft", "energy_above_hull_meV_per_atom": 31, "magnetic_order": "ferromagnetic", "kind_of_order_is_decided_in_this_method": false}, "notes_on_the_results": {"notes": ["Holes, whose edge lies at the zone-boundary point k = (0.5, 0, 0): 0.65 mₑ along b, 14.3 at 5° from [101] and 110 at 5° from [10−1], with a harmonic mean of 1.85. Their density-of-states mass, that of one band with both spins which would hold as many carriers as all their valleys do, is 3.16 mₑ. At the edge's own wavevector, the next band of its spin lies 0.64 eV lower. Among the states within 0.1 eV of the edge, that vertical distance falls to about 0.47 eV. The other spin's edge lies about 1.34 eV lower.", "HSE06 puts the conduction bottom at Γ, so the electrons' masses may differ from these.", "The gap of these bands, 0.45 eV, is well under HSE06's, 2.31, so their edges may be other states than the real ones, or have other shapes.", "The remaining notes are on the crystal's structure and ground state.", "The magnetic order is undecided, since the lowest states are too close to rank with confidence.", "The gap depends on the order: in r²SCAN and on the same k-points, another state, with opposed spins and no net moment, has a gap that is 0.12 eV wider.", "The magnetic order is in doubt, since the runs that ranked the orders may have filled the orbitals differently."], "on_the_method": {"known_error": "We have no test on magnets or on bands as narrow as its electrons', whose masses depend strongly on the functional, and whose real carriers often hop as small polarons."}}, "run_times": {"this_property": ["r²SCAN single point with band energies, 5 runs (8 atoms, 240 k-points, spin-polarised): from 22 s (bands at 257 k-points) to 34 s (bands at 320 k-points) on 16 vCPUs (Intel Xeon), summing to 2.2 min.", "BoltzTraP2, band interpolation and Boltzmann transport (8 atoms, 4 bands, 613 irreducible k-points): 8 s on 4 vCPUs (AMD EPYC).", "Together these used 36 vCPU-minutes."]}}